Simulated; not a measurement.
{"formula": "LaPdSbO6", "space_group": "P-31c", "property": "surface energy and band edges", "of": {"face": "(1 0 -1 0)", "termination": "half a plane of La2O4, with PdSb at 1.51 Å beneath it as cut"}, "method": {"name": "r²SCAN on a slab, with HSE06 for the band edges that are marked so", "program": "dft", "known_error": "In our tests on ten faces, ionisation energies were on average 0.4 eV off in HSE06 and 0.8 in r²SCAN, and up to 1.1 and 1.7 too low (MgO), and seven faces' affinities 0.3 and 0.4 eV off on average, and up to 0.9 and 1.2; the surface energy is untested."}, "notes": ["The band edges are the crystal's own, and leave out the face's states in the gap.", "The cut leaves half of one plane on each side, and a face that ends in a whole plane can have very different values.", "The cut breaks 7.3 La–O (2.44 Å), 3.6 Pd–O (2.00 Å) and 3.6 Sb–O (1.99 Å) bonds per nm², for the two new faces together.", "The slab is bare and stoichiometric. A learned potential (PET-OMat) chose its cut and starting positions, from which r²SCAN relaxed it, with its middle held. A reconstruction may have been missed.", "The values leave out spin–orbit coupling.", "The remaining notes are on the crystal's structure and ground state.", "In our tests on compounds of Rh, Ir, Pd, Pt or Au with oxygen or a halogen, the gap in r²SCAN was typically 30 to 50% narrower than HSE06's, which may itself be too wide."], "values": {"surface_energy_J_per_m2": 1.58, "ionisation_energy_eV": 6.14, "electron_affinity_eV": 3.87, "ionisation_energy_hse06_eV": 7.06, "electron_affinity_hse06_eV": 3.44, "gap_at_face_eV": 0.98, "filled_surface_states_above_valence_top_eV": 0.56, "empty_surface_states_below_conduction_bottom_eV": 0.73, "tensile_surface_stress_averaged_over_directions_N_per_m": -0.1, "outer_atoms_move_out_from_slab_middle_A": {"O": {"least": -0.15, "greatest": 0.0}, "La": -0.32}}, "structure": {"cell": {"a": 5.232, "c": 10.473}, "sites": [["La", "2b", 0, 0, 0], ["Pd", "2c", "1/3", "2/3", 0.25], ["Sb", "2d", "2/3", "1/3", 0.25], ["O", "12i", 0.0012, 0.3673, 0.6446]], "relaxed_in": "r²SCAN", "starting_structure": "a guess, made by putting other elements into another crystal's structure, and relaxing or resizing it with learned potentials", "slab": {"atoms": 90, "thickness_A": 22.7, "surface_cell": {"a": 5.23, "b": 10.47, "gamma": 90.0}}}, "ground_state": {"method": "r²SCAN", "program": "dft", "energy_above_hull_meV_per_atom": 0, "magnetic_order": "none"}, "run_times": {"this_property": ["The learned potential PET-OMat, first guess at the structure, which DFT may not use (18 atoms): 12 s on 4 vCPUs (Intel Xeon).", "The learned potential PET-OMat, screening and relaxations of candidate slabs, 3 runs (at most 128 atoms): from 80 s (1 face) to 9.7 min (13 faces) on 16 vCPUs, summing to 13 min.", "r²SCAN relaxation in a fixed cell, 6 runs (cell with vacuum): from 15 s (36 atoms, 8 k-points, 5 steps) to 3.2 min (90 atoms, 15 k-points, 8 steps) on 16 vCPUs, summing to 7.7 min.", "r²SCAN single point, 13 runs: from 14 s (54 atoms, 8 k-points, cell with vacuum) to 5.4 min (90 atoms, 66 k-points, cell with vacuum) on 16 vCPUs, summing to 16 min.", "r²SCAN single point, 3 runs (18 atoms): from 23 s (48 k-points) to 66 s (180 k-points) on 4 vCPUs (Intel Xeon), summing to 2.5 min.", "r²SCAN single point with band energies, 3 runs (bands at 22 k-points, cell with vacuum): from 43 s (72 atoms, 12 k-points) to 3.7 min (90 atoms, 18 k-points) on 16 vCPUs, summing to 8.0 min.", "r²SCAN single point with band energies, 2 runs (18 atoms, bands at 1 k-point): 11 s (32 k-points) and 12 s (48 k-points) on 4 vCPUs (Intel Xeon).", "HSE06 single point with band energies (18 atoms, 48 k-points, bands at 3 k-points): 17 s on 16 vCPUs (AMD EPYC).", "HSE06 single point, 3 runs (cell with vacuum): from 1.8 min (36 atoms, 6 k-points) to 6.0 min (54 atoms, 8 k-points) on 16 vCPUs (Intel Xeon), summing to 14 min.", "Together these used 16 vCPU-hours.", "These runs were for 4 cuts of its faces together."]}}